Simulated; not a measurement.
{"material": "amorphous SiO₂/largely crystalline HfO₂ with an oxide layer of 50% Ge and 50% Tl", "family": "dipole layers between amorphous silica and largely crystalline hafnia", "design": {"dopant": "Tl", "codopant": "Ge", "share": 50}, "added_cations_1e14_per_cm2": {"Ge": 3.63, "Tl": 3.63}, "method": "Learned potentials made this structure. NEP89 quenched the two films, and PET-MAD relaxed them, and then, with every mass set to 25 u, melted the middle of the stack at 5000 K, held it at 3200 K for 4.5 ps, cooled it to 1400 K in 9 ps and then to 100 K, and relaxed it. r²SCAN at 500 eV (PAW, Γ point, dipole correction) then relaxed it for up to 12 steps, towards 0.12 eV/Å. Atoms tagged 0 stayed where the potentials put them, and those tagged 2 moved as one body. The undoped stacks' and crystalline oxides' values were calculated beforehand in the DFT code, with the same PAW files. A threshold shift is the vacuum step of a blank, which is the same stack with a layer of HfO₂, less this stack's.", "check_against_measurements": "This method missed its check: for six elements, differences between mean shifts were 0.32 V off, where 0.25 was allowed and predicting no change gives 0.44. That supports a large change's direction, and not its size. The other quantities are unchecked. No measured shift was compared for Ge. No measured shift was compared for Tl.", "limits": "There is no silicon channel, gate metal or fixed charge, and the layer was put at the interface by hand. The potentials have no explicit long-range electrostatics. PET-MAD's energies favour large dipoles more than r²SCAN's do, so it probably exaggerates differences between layers. The slab's free faces can set its gap. The melt's height is fixed by an assumed volume for each oxide, which the added thickness mostly repeats.", "note": "This is one small glass. Its step scatters from glass to glass by 0.6 to 1.2 V, depending on the layer, so only the mean of many is a prediction. A state's shares are as the DFT code divides it among the atoms, and another division would give other shares.", "zero_of_the_shifts": "The blank only adds HfO₂ to HfO₂, which should shift nothing, yet its vacuum step lies 0.26 ± 0.05 V from that of the stack with no layer, for an unknown cause. So the zero of these shifts is unsure by about that much, and those from the blank were mostly more negative than the measured ones.", "threshold_shift_of_all_cells_V": {"mean": -0.809, "standard_error": 0.084, "cells": 128, "mean_from_the_stack_with_no_layer": -0.544}, "r2SCAN": {"vacuum_step_hafnia_less_silica_eV": -1.35, "slab_gap_eV": 3.472, "highest_filled_state_shares": {"O": 0.58, "Si": 0.02, "Hf": 0.02, "Tl": 0.38, "Ge": 0.01}, "lowest_empty_state_shares": {"O": 0.47, "Si": 0.02, "Hf": 0.13, "Tl": 0.23, "Ge": 0.16}, "threshold_shift_V": -0.34, "largest_force_left_eV_per_angstrom": 0.151, "dopants": {"Ge": {"effective_coordination_number": 3.95, "oxygen_bond_angstrom": 1.754, "share_of_its_oxygens_on_Si": 0.43, "share_of_its_oxygens_on_Hf": 0.43}, "Tl": {"effective_coordination_number": 3.84, "oxygen_bond_angstrom": 2.682, "share_of_its_oxygens_on_Si": 0.67, "share_of_its_oxygens_on_Hf": 0.44}}, "Si_O_Si_bridges": 43, "oxygens_on_one_Si": 10, "O_O_bonds": 0}, "structure_from_the_learned_potentials": {"cell_angstrom": [10.5, 10.5, 29.0], "elements": "O O O O O O O O O Si O O Si Si O Si Si Si O O O O O O O Si O O O O O Si O O O O O O O O O O Si Si Si O Si O O O Si O O O Si Si O O Si Si Si O Si O Si Si O O Si O Si Si O Hf O O O O O O O Hf Hf O O O Hf Hf O Hf O O O Hf Hf O Hf O O O Hf O O O O O O Hf O O O O Hf O O Hf O Hf Hf O O O O Hf O Hf O O O O O Hf O Hf Hf O Hf Hf O Hf O Hf O O Tl O O Ge Ge Tl O Ge Tl O O O O O O Tl Ge O", "tags": "100100010010101110101101110110001101111000110010000000101110111110110000222121121221112121122211111112121211212221111122122112111222221221222122111111111111111111", "positions_angstrom": [[2.427, 2.135, 10.278], [7.977, 2.748, 6.91], [0.426, 9.484, 7.492], [3.689, 9.214, 12.479], [2.584, 2.646, 5.782], [4.185, 0.449, 6.243], [9.515, 9.741, 5.305], [1.503, 5.596, 9.893], [2.039, 4.202, 7.808], [7.746, 1.691, 8.105], [1.688, 0.309, 12.947], [6.371, 1.012, 7.648], [2.1, 0.75, 9.522], [0.568, 9.525, 5.866], [5.226, 4.194, 13.422], [5.247, 4.799, 9.658], [1.958, 5.631, 11.464], [9.56, 9.828, 8.28], [5.53, 0.417, 10.313], [1.297, 8.131, 5.368], [8.62, 6.325, 10.048], [3.172, 10.058, 9.711], [8.597, 4.931, 5.668], [9.563, 8.911, 9.664], [7.417, 2.269, 9.572], [3.51, 2.964, 11.058], [0.085, 3.268, 6.28], [7.82, 8.252, 11.57], [5.674, 5.457, 11.085], [8.351, 9.051, 7.524], [9.152, 0.88, 8.11], [5.559, 10.349, 6.901], [4.005, 2.14, 12.373], [10.244, 7.424, 11.875], [2.138, 6.81, 7.544], [3.693, 10.296, 14.697], [0.758, 0.312, 10.393], [6.532, 2.353, 12.025], [2.958, 4.358, 11.62], [9.245, 4.48, 8.252], [2.243, 1.184, 7.934], [7.773, 6.522, 7.619], [9.151, 7.732, 10.745], [4.127, 7.817, 11.849], [9.147, 3.828, 6.744], [1.614, 5.299, 5.485], [5.367, 2.607, 13.128], [8.038, 7.598, 5.283], [1.598, 0.23, 5.532], [6.657, 4.666, 8.879], [1.607, 3.85, 6.29], [4.051, 5.562, 8.802], [10.165, 6.702, 6.648], [6.602, 9.758, 5.762], [6.762, 1.366, 10.748], [1.216, 6.734, 6.209], [1.673, 8.458, 14.125], [4.91, 6.937, 12.975], [4.733, 9.637, 9.662], [2.69, 1.112, 6.365], [5.751, 5.579, 12.704], [2.793, 7.002, 11.514], [0.348, 0.574, 12.021], [4.936, 8.264, 10.509], [2.622, 9.661, 13.603], [8.066, 5.465, 8.8], [4.72, 3.3, 10.017], [10.462, 2.103, 12.269], [8.619, 6.443, 6.246], [5.19, 9.317, 8.133], [2.451, 5.576, 8.556], [8.099, 9.102, 5.912], [5.707, 4.079, 21.9], [4.237, 7.58, 23.287], [2.941, 2.333, 23.662], [6.474, 6.002, 16.221], [5.384, 9.329, 23.713], [4.826, 7.901, 18.405], [7.017, 2.502, 20.087], [8.236, 4.081, 21.71], [7.547, 3.406, 17.715], [6.823, 5.829, 22.191], [1.573, 2.332, 22.188], [1.784, 2.35, 20.058], [1.888, 5.789, 20.047], [2.166, 1.158, 17.793], [1.574, 9.331, 22.185], [0.899, 5.823, 17.595], [0.135, 2.329, 23.714], [3.057, 0.722, 19.535], [6.043, 9.762, 16.081], [2.942, 9.334, 23.66], [2.94, 5.835, 23.661], [4.237, 0.579, 23.29], [8.42, 3.932, 19.606], [4.32, 2.391, 19.851], [3.309, 4.176, 19.562], [7.292, 0.692, 18.152], [10.198, 2.447, 16.293], [2.233, 7.235, 17.796], [6.183, 9.432, 18.046], [2.987, 7.581, 21.703], [5.033, 4.1, 18.092], [5.382, 5.829, 23.713], [7.36, 7.729, 18.019], [8.191, 5.832, 23.667], [4.444, 5.858, 19.728], [5.843, 2.21, 18.511], [0.457, 4.082, 21.901], [7.058, 9.37, 20.031], [0.458, 7.582, 21.9], [0.135, 9.331, 23.713], [9.488, 7.581, 23.293], [0.664, 6.005, 15.648], [10.102, 0.615, 18.221], [5.911, 6.13, 18.213], [8.597, 4.495, 15.201], [0.28, 7.027, 13.892], [4.236, 4.078, 23.291], [8.237, 0.581, 21.708], [9.678, 9.268, 19.924], [8.193, 2.333, 23.668], [8.238, 7.58, 21.709], [0.569, 2.313, 18.311], [9.856, 4.254, 18.073], [6.824, 2.331, 22.193], [2.346, 9.347, 19.936], [9.615, 2.382, 19.888], [9.973, 6.73, 18.655], [2.987, 0.581, 21.704], [5.709, 0.581, 21.901], [9.49, 0.58, 23.291], [0.458, 0.581, 21.897], [1.572, 5.832, 22.187], [3.096, 7.457, 19.535], [5.384, 2.33, 23.717], [6.825, 9.33, 22.19], [8.708, 0.46, 19.621], [5.711, 7.58, 21.9], [9.487, 4.08, 23.294], [8.192, 9.333, 23.666], [8.594, 7.698, 19.615], [2.984, 4.081, 21.706], [0.134, 5.831, 23.715], [3.437, 2.645, 16.188], [8.926, 7.278, 14.69], [9.757, 10.036, 12.762], [8.948, 3.577, 16.611], [8.045, 9.755, 12.395], [9.035, 3.925, 11.658], [7.285, 5.74, 19.805], [7.721, 6.055, 15.009], [0.701, 9.362, 16.985], [6.593, 9.904, 13.371], [2.026, 4.065, 17.941], [5.621, 1.736, 14.471], [7.213, 5.78, 13.327], [8.011, 0.457, 11.138], [4.753, 0.385, 18.449], [1.175, 3.061, 14.069], [5.481, 10.445, 14.63], [1.002, 5.442, 12.759]]}, "structure_after_r2SCAN": {"cell_angstrom": [10.5, 10.5, 29.0], "elements": "O O O O O O O O O Si O O Si Si O Si Si Si O O O O O O O Si O O O O O Si O O O O O O O O O O Si Si Si O Si O O O Si O O O Si Si O O Si Si Si O Si O Si Si O O Si O Si Si O Hf O O O O O O O Hf Hf O O O Hf Hf O Hf O O O Hf Hf O Hf O O O Hf O O O O O O Hf O O O O Hf O O Hf O Hf Hf O O O O Hf O Hf O O O O O Hf O Hf Hf O Hf Hf O Hf O Hf O O Tl O O Ge Ge Tl O Ge Tl O O O O O O Tl Ge O", "tags": "100100010010101110101101110110001101111000110010000000101110111110110000222121121221112121122211111112121211212221111122122112111222221221222122111111111111111111", "positions_angstrom": [[2.463, 2.233, 10.266], [7.977, 2.748, 6.91], [0.426, 9.484, 7.492], [3.902, 9.37, 12.353], [2.584, 2.646, 5.782], [4.185, 0.449, 6.243], [9.515, 9.741, 5.305], [1.534, 5.635, 9.914], [2.039, 4.202, 7.808], [7.746, 1.691, 8.105], [1.912, 0.473, 12.889], [6.371, 1.012, 7.648], [2.181, 0.819, 9.534], [0.568, 9.525, 5.866], [5.432, 4.352, 13.302], [5.263, 4.855, 9.644], [2.021, 5.76, 11.479], [9.56, 9.828, 8.28], [5.745, 0.38, 10.334], [1.297, 8.131, 5.368], [8.634, 6.337, 10.041], [3.316, 10.199, 9.754], [8.597, 4.931, 5.668], [9.604, 8.935, 9.647], [7.493, 2.281, 9.572], [3.55, 3.062, 11.048], [0.085, 3.268, 6.28], [7.938, 8.322, 11.562], [5.714, 5.614, 11.008], [8.351, 9.051, 7.524], [9.152, 0.88, 8.11], [5.559, 10.349, 6.901], [4.118, 2.263, 12.347], [10.386, 7.459, 11.753], [2.138, 6.81, 7.544], [3.97, 10.397, 14.625], [0.862, 0.349, 10.406], [6.667, 2.412, 11.982], [3.011, 4.462, 11.617], [9.245, 4.48, 8.252], [2.243, 1.184, 7.934], [7.773, 6.522, 7.619], [9.215, 7.743, 10.704], [4.217, 7.911, 11.792], [9.147, 3.828, 6.744], [1.614, 5.299, 5.485], [5.501, 2.759, 13.034], [8.038, 7.598, 5.283], [1.598, 0.23, 5.532], [6.657, 4.666, 8.879], [1.607, 3.85, 6.29], [4.051, 5.562, 8.802], [10.165, 6.702, 6.648], [6.602, 9.758, 5.762], [6.949, 1.357, 10.78], [1.216, 6.734, 6.209], [1.956, 8.626, 13.976], [4.95, 7.04, 12.958], [4.846, 9.686, 9.674], [2.69, 1.112, 6.365], [5.877, 5.764, 12.606], [2.866, 7.13, 11.446], [0.507, 0.654, 12.024], [5.041, 8.275, 10.448], [2.892, 9.841, 13.505], [8.066, 5.465, 8.8], [4.772, 3.361, 10.032], [10.587, 2.162, 12.309], [8.619, 6.443, 6.246], [5.19, 9.317, 8.133], [2.451, 5.576, 8.556], [8.099, 9.102, 5.912], [6.366, 5.016, 21.679], [4.897, 8.516, 23.066], [3.601, 3.269, 23.441], [6.774, 6.733, 16.023], [6.043, 10.266, 23.492], [5.373, 8.827, 18.24], [7.691, 3.466, 19.893], [8.896, 5.017, 21.489], [8.136, 4.389, 17.539], [7.483, 6.766, 21.97], [2.232, 3.269, 21.966], [2.421, 3.294, 19.818], [2.464, 6.713, 19.816], [2.921, 2.195, 17.522], [2.234, 10.268, 21.964], [1.359, 6.676, 17.666], [0.794, 3.266, 23.493], [3.706, 1.666, 19.292], [6.511, 10.304, 15.985], [3.602, 10.271, 23.439], [3.6, 6.772, 23.44], [4.896, 1.516, 23.069], [9.171, 4.998, 19.362], [4.97, 3.294, 19.695], [3.925, 5.053, 19.368], [7.988, 1.559, 17.947], [10.591, 3.062, 16.067], [2.497, 8.298, 17.693], [6.8, 10.3, 17.911], [3.647, 8.518, 21.482], [5.58, 4.953, 17.917], [6.041, 6.765, 23.491], [7.936, 8.519, 17.819], [8.851, 6.769, 23.445], [4.958, 6.781, 19.485], [6.522, 3.124, 18.386], [1.116, 5.018, 21.68], [7.708, 10.238, 19.843], [1.118, 8.518, 21.678], [0.795, 10.268, 23.492], [10.147, 8.517, 23.072], [0.834, 6.801, 15.763], [10.925, 1.418, 18.116], [6.436, 7.003, 18.059], [9.029, 5.209, 14.939], [0.459, 7.345, 13.814], [4.895, 5.015, 23.07], [8.897, 1.518, 21.487], [10.29, 10.021, 19.525], [8.853, 3.27, 23.446], [8.898, 8.516, 21.487], [1.216, 3.184, 18.051], [10.518, 4.982, 17.685], [7.484, 3.268, 21.971], [2.967, 10.311, 19.744], [10.239, 3.313, 19.59], [10.29, 6.926, 19.068], [3.646, 1.518, 21.483], [6.368, 1.518, 21.679], [10.149, 1.516, 23.07], [1.118, 1.518, 21.675], [2.232, 6.769, 21.966], [3.632, 8.422, 19.306], [6.043, 3.267, 23.496], [7.484, 10.267, 21.969], [9.409, 1.337, 19.39], [6.37, 8.517, 21.678], [10.146, 5.017, 23.073], [8.852, 10.27, 23.444], [9.12, 8.52, 19.45], [3.644, 5.018, 21.485], [0.794, 6.768, 23.494], [4.089, 4.176, 15.862], [9.041, 7.896, 14.33], [9.992, 10.057, 12.787], [9.482, 4.333, 16.355], [8.264, 9.775, 12.444], [9.214, 4.022, 11.786], [7.714, 6.619, 19.676], [7.927, 6.626, 14.748], [1.475, 10.417, 16.513], [6.722, 10.037, 13.272], [2.627, 5.071, 17.743], [5.745, 1.99, 14.427], [7.336, 6.056, 13.184], [8.238, 0.522, 11.207], [5.447, 1.279, 18.318], [1.583, 3.086, 13.994], [5.721, 10.712, 14.551], [1.17, 5.64, 12.86]]}, "run_times": ["melt and quench of 2 cells with the learned potential PET-MAD, 64 runs (162 atoms): 2,270 to 5,699 s each on 4 vCPUs (AMD EPYC, Intel Xeon).", "r²SCAN relaxation, 128 runs (162 atoms): 89 to 699 s each on 16 vCPUs (AMD EPYC, Intel Xeon).", "HSE06 single point, 4 runs (162 atoms): 408 to 1,136 s each on 16 vCPUs (AMD EPYC, Intel Xeon)."]}